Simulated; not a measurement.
{"formula": "WTaB", "space_group": "I4/mcm", "property": "random alloy", "of": {"alloy": "(W1-xTax)2B", "x": 0.5}, "method": {"name": "r²SCAN on a special quasirandom cell of 48 atoms, at 0 K and without the entropy of mixing", "program": "The DFT code, and icet 4.0 for the arrangement", "known_error": "We have no test on such alloys, and in our tests on eight alloys of two metals, the mixing energy missed the measured or fitted one by 17 meV per atom on average, and by 48 in Cu–Au."}, "notes": ["Neither end member was found to have moments, and the cell was calculated without spin.", "The formation energy is relative to bcc Ta, bcc W and α-rhombohedral B."], "caution": "Some of these results are doubtful; see the notes after them.", "values": {"mixing_energy_meV_per_atom": -35.3, "interaction_parameter_eV_per_shared_site": -0.212, "formation_energy_eV_per_atom": -0.462, "density_g_per_cm3": 16.15, "volume_Å3_per_atom": 12.87, "volume_above_vegards_law_percent": -0.3}, "structure": {"cell": {"a": 5.644, "c": 4.85}, "sites": [[{"W": 0.5, "Ta": 0.5}, "8h", 0.1704, 0.6704, 0], ["B", "4a", 0, 0, 0.25]], "relaxed_in": "r²SCAN", "starting_structure": "one between the relaxed W2B and Ta2B, both begun in the structure of W2B, which is a measured one from the Crystallography Open Database"}, "ground_state": {"method": "r²SCAN", "program": "dft", "energy_above_hull_meV_per_atom": 148}, "notes_on_the_results": {"notes": ["The cell didn't keep the structure that is given, since the atoms of one kind of site moved 0.20 Å together, so its values are those of a distorted form.", "By a learned potential, Ta2B would distort in this structure and gain 28 meV per atom. Its energy and volume leave that out, while the alloy's cell was free to distort, so the mixing energy may be too low, and the departure from Vegard's law may be the distortion's.", "Among measured and predicted phases the hull is of Ta2WB2 (P4/mbm) and W, and lies 183 meV per atom below the end members in this structure, from which the mixing energy is taken.", "The mixing energy takes the end members on the cell's own k-points, and would be −35.1 meV per atom with them on their usual meshes. In our tests on small cells of metals, the k-points left errors of up to 4 meV per atom in the mixing energy.", "The structure is the supercell's average, in W2B's symmetry, and the atoms lie up to 0.23 Å from its sites. A learned potential took the relaxation's first steps, and DFT finished it.", "Another structure of this formula, one from Alexandria in space group Cmcm, lies 128 meV per atom below the crystal. That structure has a formation energy of −0.589 eV per atom and 12.8 Å³ per atom, and is listed with 6 atoms in its primitive cell. On its own mesh of k-points, that structure's gap is zero in r²SCAN."]}, "run_times": {"this_property": ["r²SCAN single point, 5 runs (6 atoms): from 4 s (8×8×8 k-mesh, light settings) to 8 s (8×8×8 k-mesh, spin-polarised, light settings) on 4 vCPUs, summing to 29 s.", "r²SCAN relaxation, 2 runs (6 atoms): 5 s (8×8×8 k-mesh, 7 steps) and 12 s (11×11×11 k-mesh, 5 steps) on 4 vCPUs.", "r²SCAN single point with band energies (6 atoms, 576 k-points, bands at 248 k-points): 10 s on 4 vCPUs (Intel Xeon 6975P-C).", "r²SCAN single point with density of states (6 atoms, 256 k-points, 2,048-point k-mesh for the density of states): 5 s on 4 vCPUs (Intel Xeon 6975P-C).", "r²SCAN+SOC single point with density of states (6 atoms, 256 k-points, 2,048-point k-mesh for the density of states): 24 s on 4 vCPUs (Intel Xeon).", "The learned potential PET-MAD, first guess at the structure, which DFT may not use (6 atoms): 11 s on 4 vCPUs (AMD EPYC).", "r²SCAN single point, 7 runs (6 atoms): from 4 s (360 k-points, light settings) to 24 s (1,440 k-points) on 4 vCPUs (AMD EPYC), summing to 76 s.", "r²SCAN single point (48 atoms, 180 k-points): 2.1 min on 16 vCPUs (AMD EPYC).", "r²SCAN relaxation (6 atoms, 8×8×8 k-mesh, 5 steps): 10 s on 4 vCPUs (AMD EPYC).", "r²SCAN relaxation, 2 runs: 6 s (6 atoms, 1,008 k-points, 4 steps) and 2.1 min (48 atoms, 4×4×4 k-mesh, 6 steps) on 16 vCPUs (AMD EPYC).", "r²SCAN single point with band energies (6 atoms, 8×8×8 k-mesh, bands at 248 k-points): 10 s on 4 vCPUs (AMD EPYC).", "The learned potential PET-MAD, relaxations of the shaken end members, with the choice of their supercell (48 atoms): 52 s on 4 vCPUs (AMD EPYC).", "icet and the learned potential PET-MAD, search for a special quasirandom structure, and its relaxation to start DFT from (48 atoms): 40 s on 4 vCPUs (AMD EPYC).", "Together these used 87 vCPU-minutes.", "Of these, the runs added for a random alloy's supercell (methods run: r²SCAN, a learned potential) used 85 vCPU-minutes.", "A calculation may also rest on runs that weren't added for it.", "Its runs, timed or not, include those on its pure end members."]}}